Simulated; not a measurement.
{"material": "amorphous SiO₂/largely crystalline HfO₂ with an oxide layer of 50% B and 50% Y", "family": "dipole layers between amorphous silica and largely crystalline hafnia", "design": {"dopant": "B", "codopant": "Y", "share": 50}, "added_cations_1e14_per_cm2": {"B": 3.63, "Y": 3.63}, "method": "Learned potentials made this structure. NEP89 quenched the two films, and PET-MAD relaxed them, and then, with every mass set to 25 u, melted the middle of the stack at 5000 K, held it at 3200 K for 4.5 ps, cooled it to 1400 K in 9 ps and then to 100 K, and relaxed it. r²SCAN at 500 eV (PAW, Γ point, dipole correction) then relaxed it for up to 12 steps, towards 0.12 eV/Å. Atoms tagged 0 stayed where the potentials put them, and those tagged 2 moved as one body. The undoped stacks' and crystalline oxides' values were calculated beforehand in the DFT code, with the same PAW files. A threshold shift is the vacuum step of a blank, which is the same stack with a layer of HfO₂, less this stack's.", "check_against_measurements": "This method missed its check: for six elements, differences between mean shifts were 0.32 V off, where 0.25 was allowed and predicting no change gives 0.44. That supports a large change's direction, and not its size. The other quantities are unchecked. No measured shift was compared for B. Measured with Y alone, in other stacks: −0.14 V for 0.1 nm of its oxide, and −0.22 V for 0.7 nm (Zheng et al., IEEE Transactions on Electron Devices, 2022).", "limits": "There is no silicon channel, gate metal or fixed charge, and the layer was put at the interface by hand. The potentials have no explicit long-range electrostatics. PET-MAD's energies favour large dipoles more than r²SCAN's do, so it probably exaggerates differences between layers. The slab's free faces can set its gap. The melt's height is fixed by an assumed volume for each oxide, which the added thickness mostly repeats.", "note": "This is one small glass. Its step scatters from glass to glass by 0.6 to 1.2 V, depending on the layer, so only the mean of many is a prediction. A state's shares are as the DFT code divides it among the atoms, and another division would give other shares.", "zero_of_the_shifts": "The blank only adds HfO₂ to HfO₂, which should shift nothing, yet its vacuum step lies 0.26 ± 0.05 V from that of the stack with no layer, for an unknown cause. So the zero of these shifts is unsure by about that much, and those from the blank were mostly more negative than the measured ones. This layer's mean shift is negative from the blank and positive from the stack with no layer, so the calculation doesn't show which way it moves a threshold.", "threshold_shift_of_all_cells_V": {"mean": -0.194, "standard_error": 0.08, "cells": 128, "mean_from_the_stack_with_no_layer": 0.071}, "r2SCAN": {"vacuum_step_hafnia_less_silica_eV": 0.256, "slab_gap_eV": 4.038, "highest_filled_state_shares": {"Si": 0.0, "O": 0.95, "Hf": 0.04, "B": 0.0, "Y": 0.0}, "lowest_empty_state_shares": {"Si": 0.3, "O": 0.69, "Hf": 0.0, "B": 0.0, "Y": 0.02}, "threshold_shift_V": -1.784, "largest_force_left_eV_per_angstrom": 0.108, "dopants": {"B": {"effective_coordination_number": 2.96, "oxygen_bond_angstrom": 1.377, "share_of_its_oxygens_on_Si": 0.17, "share_of_its_oxygens_on_Hf": 0.42}, "Y": {"effective_coordination_number": 5.09, "oxygen_bond_angstrom": 2.252, "share_of_its_oxygens_on_Si": 0.29, "share_of_its_oxygens_on_Hf": 0.53}}, "Si_O_Si_bridges": 44, "oxygens_on_one_Si": 8, "O_O_bonds": 0}, "structure_from_the_learned_potentials": {"cell_angstrom": [10.5, 10.5, 29.0], "elements": "Si O O O O O O O O O Si O Si O O Si Si Si O O O O Si O O O O O Si O O Si O O O Si Si O O O O O O O O Si O Si O O Si Si Si O Si Si Si Si O O Si O O Si O O O Si O O Si O O O Hf Hf Hf O O Hf Hf O O O O Hf O O O Hf O O Hf O O O Hf O O Hf Hf Hf O Hf O O O O Hf O Hf O O O Hf Hf O O O O Hf O Hf O Hf O O O O Hf O O O O O O O Hf O O O O Hf Hf B Y B O O O Y Y B O O Y O O O O O O B O", "tags": "10111111100010110000100100100100111111000100100010111111100011001100011121121111111122221112121212122121122122222111212221212212122211211121122211111111111111111111", "positions_angstrom": [[6.602, 4.15, 11.383], [1.604, 3.578, 8.56], [9.225, 1.55, 9.459], [0.898, 2.492, 10.731], [7.316, 5.503, 11.984], [8.049, 9.733, 9.81], [7.174, 0.494, 11.998], [5.786, 4.711, 10.108], [5.476, 9.58, 10.648], [5.848, 6.997, 8.923], [1.526, 3.075, 7.027], [8.261, 9.441, 5.296], [8.146, 1.834, 12.164], [1.726, 1.472, 6.962], [9.603, 6.878, 11.963], [0.296, 6.874, 13.045], [8.939, 3.014, 5.942], [4.393, 4.19, 6.969], [9.164, 0.213, 7.419], [5.529, 4.785, 5.91], [4.612, 1.484, 10.14], [5.599, 0.946, 6.124], [9.341, 0.075, 5.801], [0.149, 8.036, 14.14], [7.541, 5.536, 7.48], [2.897, 3.779, 6.363], [5.434, 3.27, 12.18], [0.413, 10.182, 5.539], [8.28, 0.438, 8.739], [1.733, 7.079, 12.246], [4.138, 5.215, 8.202], [7.196, 8.347, 5.928], [1.293, 5.223, 10.484], [7.348, 8.204, 11.793], [0.556, 10.343, 10.151], [10.383, 1.264, 10.559], [1.601, 9.354, 9.41], [1.292, 0.688, 18.056], [1.435, 9.415, 7.779], [3.192, 10.084, 5.891], [8.231, 4.339, 5.238], [9.628, 1.212, 11.976], [5.116, 2.912, 7.665], [6.744, 0.899, 8.454], [8.276, 6.718, 9.761], [7.1, 5.345, 5.92], [7.702, 2.66, 6.966], [7.386, 6.855, 8.424], [3.011, 9.836, 10.167], [7.171, 6.848, 5.24], [1.756, 3.712, 10.138], [4.836, 5.861, 9.482], [4.181, 2.442, 11.428], [7.718, 3.009, 11.078], [4.474, 10.441, 9.692], [8.116, 6.81, 11.384], [7.054, 9.638, 11.098], [1.708, 10.411, 6.523], [7.702, 8.119, 7.457], [9.097, 1.572, 5.15], [5.778, 4.371, 16.547], [6.777, 4.24, 15.289], [4.488, 10.1, 8.12], [6.295, 1.896, 7.262], [1.451, 7.79, 9.763], [3.514, 1.521, 12.518], [5.653, 8.899, 5.946], [4.717, 10.113, 6.511], [10.487, 3.394, 6.453], [3.245, 3.58, 10.743], [2.066, 6.624, 10.718], [3.681, 6.497, 10.449], [4.779, 5.9, 23.85], [1.161, 5.901, 20.165], [5.231, 6.06, 18.732], [6.217, 9.403, 22.323], [10.446, 2.398, 18.394], [1.593, 9.879, 13.79], [2.063, 5.937, 15.195], [7.977, 0.625, 19.749], [2.447, 7.48, 19.706], [4.089, 0.299, 18.64], [6.438, 2.533, 20.115], [4.29, 4.153, 18.58], [2.337, 5.902, 23.798], [0.967, 2.402, 22.318], [10.029, 9.402, 23.85], [5.103, 0.653, 22.032], [9.332, 0.638, 18.236], [5.099, 2.19, 18.638], [1.715, 6.983, 17.911], [10.352, 7.652, 22.035], [5.581, 9.403, 18.276], [5.104, 7.651, 22.036], [6.447, 9.428, 20.181], [10.353, 4.153, 22.034], [0.002, 9.591, 17.468], [2.337, 2.402, 23.791], [6.532, 5.816, 20.234], [8.883, 4.15, 23.427], [6.22, 2.402, 22.328], [7.888, 4.182, 19.629], [10.029, 5.901, 23.849], [8.136, 7.738, 19.722], [4.091, 7.898, 18.461], [5.103, 4.151, 22.035], [2.378, 0.65, 21.836], [7.989, 2.526, 13.582], [0.968, 5.903, 22.324], [2.337, 9.406, 23.796], [3.631, 4.15, 23.424], [7.588, 2.405, 23.806], [7.631, 4.147, 21.843], [6.582, 0.705, 18.236], [2.65, 4.143, 19.752], [0.032, 5.812, 18.239], [7.63, 0.657, 21.843], [1.149, 2.336, 20.161], [7.63, 7.652, 21.842], [4.778, 9.401, 23.847], [3.631, 0.65, 23.421], [9.025, 9.445, 20.081], [6.217, 5.901, 22.325], [6.703, 7.632, 18.291], [3.632, 7.65, 23.425], [7.588, 9.405, 23.796], [9.548, 10.309, 15.887], [2.381, 4.153, 21.837], [1.606, 9.321, 20.083], [8.882, 7.651, 23.426], [10.031, 2.4, 23.847], [10.352, 0.651, 22.032], [5.315, 9.304, 16.293], [9.203, 4.055, 17.915], [4.778, 2.399, 23.85], [3.625, 2.321, 20.017], [1.29, 4.075, 18.26], [2.397, 0.683, 19.705], [7.588, 5.903, 23.798], [10.388, 5.451, 16.153], [9.05, 5.873, 19.725], [2.38, 7.651, 21.841], [0.968, 9.402, 22.322], [8.883, 0.651, 23.426], [1.015, 9.022, 14.643], [8.933, 3.789, 15.511], [0.782, 5.627, 15.129], [4.891, 5.749, 16.606], [0.162, 5.446, 13.848], [8.991, 2.474, 19.901], [3.207, 7.355, 16.225], [6.206, 1.934, 14.768], [4.92, 9.426, 15.006], [4.085, 8.475, 14.451], [7.944, 1.645, 15.969], [3.405, 9.91, 12.836], [5.17, 0.028, 14.223], [6.646, 4.505, 17.966], [5.14, 2.828, 16.567], [3.73, 5.959, 20.111], [10.202, 2.134, 16.233], [1.357, 8.924, 15.994], [9.209, 1.127, 16.073], [9.676, 7.808, 18.11]]}, "structure_after_r2SCAN": {"cell_angstrom": [10.5, 10.5, 29.0], "elements": "Si O O O O O O O O O Si O Si O O Si Si Si O O O O Si O O O O O Si O O Si O O O Si Si O O O O O O O O Si O Si O O Si Si Si O Si Si Si Si O O Si O O Si O O O Si O O Si O O O Hf Hf Hf O O Hf Hf O O O O Hf O O O Hf O O Hf O O O Hf O O Hf Hf Hf O Hf O O O O Hf O Hf O O O Hf Hf O O O O Hf O Hf O Hf O O O O Hf O O O O O O O Hf O O O O Hf Hf B Y B O O O Y Y B O O Y O O O O O O B O", "tags": "10111111100010110000100100100100111111000100100010111111100011001100011121121111111122221112121212122121122122222111212221212212122211211121122211111111111111111111", "positions_angstrom": [[6.6, 4.11, 11.37], [1.604, 3.578, 8.56], [9.228, 1.562, 9.426], [0.861, 2.441, 10.728], [7.331, 5.458, 11.954], [8.066, 9.74, 9.816], [7.085, 0.419, 12.009], [5.791, 4.689, 10.09], [5.49, 9.478, 10.557], [5.848, 6.997, 8.923], [1.526, 3.075, 7.027], [8.261, 9.441, 5.296], [8.079, 1.752, 12.174], [1.726, 1.472, 6.962], [9.622, 6.874, 11.912], [0.259, 6.777, 13.059], [8.939, 3.014, 5.942], [4.393, 4.19, 6.969], [9.164, 0.213, 7.419], [5.529, 4.785, 5.91], [4.606, 1.416, 10.17], [5.599, 0.946, 6.124], [9.341, 0.075, 5.801], [0.1, 7.925, 14.144], [7.541, 5.536, 7.48], [2.897, 3.779, 6.363], [5.43, 3.248, 12.157], [0.413, 10.182, 5.539], [8.28, 0.438, 8.739], [1.706, 7.051, 12.254], [4.138, 5.215, 8.202], [7.196, 8.347, 5.928], [1.321, 5.168, 10.507], [7.344, 8.154, 11.766], [0.522, 10.295, 10.154], [10.341, 1.222, 10.548], [1.578, 9.312, 9.411], [0.908, 0.068, 18.145], [1.435, 9.415, 7.779], [3.192, 10.084, 5.891], [8.231, 4.339, 5.238], [9.557, 1.125, 11.945], [5.116, 2.912, 7.665], [6.744, 0.899, 8.454], [8.288, 6.7, 9.741], [7.1, 5.345, 5.92], [7.702, 2.66, 6.966], [7.386, 6.855, 8.424], [2.977, 9.802, 10.15], [7.171, 6.848, 5.24], [1.753, 3.65, 10.157], [4.843, 5.851, 9.488], [4.208, 2.337, 11.49], [7.702, 2.945, 11.086], [4.454, 10.379, 9.71], [8.13, 6.773, 11.371], [7.029, 9.577, 11.072], [1.708, 10.411, 6.523], [7.702, 8.119, 7.457], [9.097, 1.572, 5.15], [5.454, 3.775, 16.582], [6.471, 3.707, 15.337], [4.488, 10.1, 8.12], [6.295, 1.896, 7.262], [1.451, 7.742, 9.752], [3.737, 1.36, 12.651], [5.653, 8.899, 5.946], [4.717, 10.113, 6.511], [10.487, 3.394, 6.453], [3.203, 3.434, 10.823], [2.061, 6.587, 10.736], [3.678, 6.46, 10.456], [4.496, 5.236, 23.864], [0.851, 5.237, 20.163], [4.903, 5.412, 18.782], [5.934, 8.739, 22.337], [10.139, 1.778, 18.413], [1.407, 9.884, 14.246], [1.86, 5.467, 15.204], [7.635, 0.02, 19.737], [2.13, 6.821, 19.735], [3.762, -0.355, 18.632], [6.138, 1.849, 20.103], [3.962, 3.499, 18.581], [2.054, 5.238, 23.812], [0.684, 1.738, 22.332], [9.746, 8.738, 23.864], [4.82, -0.011, 22.046], [8.914, 0.106, 18.181], [4.782, 1.547, 18.62], [1.439, 6.33, 17.922], [10.068, 6.988, 22.049], [5.272, 8.756, 18.31], [4.821, 6.987, 22.05], [6.177, 8.795, 20.19], [10.07, 3.489, 22.048], [-0.407, 8.993, 17.632], [2.054, 1.739, 23.805], [6.236, 5.159, 20.252], [8.6, 3.487, 23.441], [5.937, 1.738, 22.342], [7.591, 3.553, 19.655], [9.746, 5.238, 23.863], [7.843, 7.074, 19.712], [3.793, 7.281, 18.572], [4.82, 3.487, 22.049], [2.096, -0.014, 21.85], [7.874, 2.369, 13.606], [0.685, 5.239, 22.338], [2.054, 8.742, 23.81], [3.348, 3.486, 23.438], [7.305, 1.741, 23.82], [7.348, 3.484, 21.857], [6.247, 0.05, 18.208], [2.332, 3.481, 19.762], [-0.252, 5.175, 18.215], [7.348, -0.007, 21.857], [0.862, 1.707, 20.182], [7.347, 6.988, 21.856], [4.495, 8.737, 23.861], [3.348, -0.014, 23.435], [8.767, 8.821, 19.884], [5.934, 5.237, 22.339], [6.39, 6.98, 18.321], [3.349, 6.986, 23.439], [7.304, 8.741, 23.81], [9.272, 9.665, 15.941], [2.098, 3.49, 21.851], [1.286, 8.665, 20.092], [8.599, 6.987, 23.44], [9.748, 1.737, 23.861], [10.068, -0.013, 22.046], [4.892, 8.498, 16.334], [8.896, 3.456, 17.908], [4.495, 1.735, 23.864], [3.333, 1.665, 20.016], [0.983, 3.418, 18.253], [2.092, 0.036, 19.732], [7.305, 5.239, 23.812], [10.17, 4.848, 16.043], [8.762, 5.222, 19.741], [2.097, 6.988, 21.855], [0.685, 8.738, 22.336], [8.6, -0.012, 23.44], [0.838, 8.848, 14.903], [8.639, 3.232, 15.613], [0.571, 5.212, 15.056], [4.579, 5.156, 16.666], [0.025, 5.325, 13.744], [8.699, 1.855, 19.926], [2.937, 6.876, 16.298], [5.938, 1.516, 14.633], [4.55, 8.874, 15.079], [3.66, 8.073, 14.395], [7.631, 0.964, 15.765], [3.084, 9.784, 13.095], [4.871, -0.438, 14.463], [6.326, 3.854, 18.0], [4.857, 2.219, 16.535], [3.411, 5.289, 20.141], [9.846, 1.517, 16.251], [1.114, 8.479, 16.216], [8.891, 0.487, 16.03], [9.352, 7.092, 18.08]]}, "run_times": ["melt and quench of 2 cells with the learned potential PET-MAD, 64 runs (164 atoms): 2,114 to 5,485 s each on 4 vCPUs (AMD EPYC, Intel Xeon).", "r²SCAN relaxation, 128 runs (164 atoms): 118 to 1,173 s each on 16 vCPUs (AMD EPYC, Intel Xeon).", "HSE06 single point, 4 runs (164 atoms): 602 to 1,145 s each on 16 vCPUs (Intel Xeon)."]}